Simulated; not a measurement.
{"reaction": "B(NEtMe)3 + H2S → B(NEtMe)2(SH) + HNEtMe", "what": "Exchange of NEtMe in tris(ethylmethylamino)borane with H2S, in the gas", "ligands": {"NEtMe": "ethylmethylamido", "SH": "sulfanyl"}, "about": "Each species is calculated as one uncharged molecule in vacuum, in its lowest form found, whatever its form in a real solid, liquid or vapour. Molecules are chosen to fill series, and some have never been made.", "series": ["Exchange of NEtMe in M(NEtMe)3 with H2S, in the gas", "Exchange of X in BX3 with H2S, in the gas", "Exchange of NEtMe in B(NEtMe)3 with a co-reactant, in the gas"], "method": {"program": "The DFT code, in Gaussian basis sets, with all electrons and scalar relativity (X2C).", "structures": "Shapes, conformers and spins were searched with the learned potential OrbMol-v2. The lowest few of each spin were then relaxed in PBE0-D3(BJ), which also gave the harmonic vibrations. That used x2c-TZVPPall on C and H, and the energies' basis on other atoms.", "energies": "Single points on those structures, each with a search for lower electronic states, in x2c-TZVPPall (quadruple zeta from K on) with added diffuse functions, and with no counterpoise correction. Open shells are unrestricted, and so is a singlet where that lowers it. Each species has the spin that is lowest in ωB97M-V, which is the main method. ωB97M(2) is a double hybrid.", "CCSD(T)": "On restricted Hartree–Fock orbitals, in x2c-TZVPPall, plus MP2's change on going to x2c-QZVPPall with added diffuse functions. Hf to Hg instead have cc-pwCVTZ-PP and cc-pwCVQZ-PP, with core potentials. The valence is correlated, with any shells just under it, and the rest is frozen. It isn't extrapolated to a complete basis.", "thermal_terms": "An ideal gas at 1 bar, of rigid rotors with PBE0-D3(BJ)'s unscaled harmonic vibrations. The entropy of modes under about 100 cm⁻¹ is damped by Grimme's formula. Only one conformer counts, so entropies and free energies of floppy molecules are rough. All the methods share these terms, and the spin–orbit shift.", "charges_and_bond_orders": "Intrinsic charges and spin populations come from the DFT code's own form of intrinsic atomic orbitals, and bond orders are Wiberg–Mayer indices in similar orbitals.", "spin_orbit_coupling": "Only degenerate radicals' first-order lowering is counted, from their PBE0 orbitals, or for a free atom from the DFT code's built-in PBE atom."}, "check_against_measurements": "This reaction counts as unchecked, as the check had too few cases like it. On 30 measured exchange enthalpies (nearly all the mean, per ligand, of replacing all of a centre's halides, methyls or hydrides with HF or water), ωB97M-V is off by a mean of 5 kJ/mol (11%), and passes the marks that were set beforehand.", "check_of_the_search": "Of 139 random reactions that were searched again, with 2.5 times the effort and other random starts, 0 of 263 species and 2 of 32 saddles came out over 4 kJ/mol lower. The largest fall in a barrier was 41 kJ/mol (13%). The reaction enthalpies moved by a mean of 0.1 kJ/mol (0.04%). That leaves out 1 whose repeat hadn't ended.", "products_less_reactants": {"enthalpy_at_298_K_kJ_per_mol": {"ωB97M-V": 22.4, "PBE0-D3(BJ)": 14.3, "r²SCAN-D4": 17.1, "ωB97M(2)": 19.6, "CCSD(T)": 20.1}, "agreement": "The 5 values agree on its sign. They span 8 kJ/mol, or 36% of ωB97M-V's.", "its_parts_kJ_per_mol": {"ωB97M-V electronic energy": 13.9, "spin–orbit shift": 0.0, "PBE0-D3(BJ) zero-point energy": 11.5, "heating to 298 K": -3.0}, "PBE0-D3(BJ)_entropy_at_298_K_J_per_mol_K": 42, "ωB97M-V_Gibbs_energy_at_1_bar_kJ_per_mol": {"298 K": 10, "500 K": 0, "700 K": -10}, "D3(BJ)_dispersion's_part_of_PBE0's_value_kJ_per_mol": 9.1}, "barrier": {"path": "One step, in the reactant's spin, in which one molecule of the co-reactant binds to the centre, and passes a hydrogen to the leaving ligand's donor atom. No other mechanism was searched, and one may be faster. Any complex of the two reactants isn't calculated here. Where a Lewis acid meets a base such as NH3 or H2O, the barrier from their complex can be higher by 100 kJ/mol or more.", "search": "It's the lowest found in 48 tries with the learned potential OrbMol-v2, refined in PBE0-D3(BJ). Only the potential's own saddle, which lies close by, was followed downhill to both sides.", "check_against_measurements": "This kind of step is unchecked, as the check had no such case. A check on 9 measured activation energies (of β-hydride elimination from alkyls of B, Al and Ga, and of the decay of SiH4, Si2H6 and GeH4) missed its marks, as only 5 gave a saddle in PBE0. With ωB97M-V added for such saddles, 9 of the same cases give one, and ωB97M-V is off by a mean of 10 kJ/mol (6.3%), and most on Si2H6, whose saddle lies under its products. Its changes between like molecules are 83% off, and too few are clear for a verdict.", "from_the_separate_reactants_to_the_saddle_without_tunnelling": {"enthalpy_at_298_K_kJ_per_mol": {"ωB97M-V": 71.1, "PBE0-D3(BJ)": 66.8, "r²SCAN-D4": 68.0, "ωB97M(2)": 73.0, "CCSD(T)": 72.6}, "agreement": "The 5 values agree on its sign. They span 6 kJ/mol, or 9% of ωB97M-V's.", "its_parts_kJ_per_mol": {"ωB97M-V electronic energy": 59.7, "spin–orbit shift": 0.0, "PBE0-D3(BJ) zero-point energy": 16.1, "heating to 298 K": -4.6}, "PBE0-D3(BJ)_entropy_at_298_K_J_per_mol_K": -161, "ωB97M-V_Gibbs_energy_at_1_bar_kJ_per_mol": {"298 K": 119, "500 K": 151, "700 K": 183}, "D3(BJ)_dispersion's_part_of_PBE0's_value_kJ_per_mol": -23.5}, "saddle_in_PBE0-D3(BJ)": {"imaginary_wavenumber_cm⁻¹": 128, "breaking": [{"bond": "S–H", "length_Å": 2.174, "order": 0.13}, {"bond": "B–N", "length_Å": 1.59, "order": 0.75}], "forming": [{"bond": "N–H", "length_Å": 1.052, "order": 0.71}, {"bond": "B–S", "length_Å": 2.747, "order": 0.23}], "moving_hydrogen's_intrinsic_charge_e": 0.31, "centre's_intrinsic_charge_e": 0.38, "atoms_Å": "B 0.000 0.000 0.000; C -0.678 -3.403 0.893; C 0.444 -2.382 0.796; N 0.247 -1.380 -0.234; C 0.132 -1.933 -1.563; H -0.759 -4.005 -0.013; H -1.630 -2.903 1.073; H -0.487 -4.082 1.726; H 1.394 -2.903 0.609; H 0.529 -1.889 1.765; H 0.931 -2.664 -1.730; H -0.822 -2.443 -1.738; H 0.232 -1.141 -2.302; C -2.920 1.495 -1.246; C -1.811 0.523 -1.607; N -0.540 0.861 -0.995; C 0.048 2.088 -1.458; H -2.700 2.510 -1.581; H -3.064 1.497 -0.164; H -3.857 1.188 -1.716; H -1.696 0.471 -2.699; H -2.095 -0.469 -1.257; H 0.005 2.129 -2.554; H -0.447 2.992 -1.081; H 1.103 2.144 -1.187; C 0.716 2.324 3.023; C 0.511 2.037 1.553; N 0.821 0.624 1.211; C 2.264 0.348 1.191; H 1.756 2.212 3.333; H 0.093 1.659 3.625; H 0.420 3.351 3.237; H 1.131 2.681 0.931; H -0.532 2.187 1.279; H 2.716 0.612 2.145; H 2.427 -0.707 0.990; H 2.733 0.933 0.398; S -1.834 -0.335 2.017; H 0.296 0.093 1.952; H -2.241 0.885 2.404"}}, "rates": {"method": "Transition-state theory for this one path, with no tunnelling or recrossing, for a free precursor molecule in 100 Pa of the co-reactant. It's capped where the step or its reverse would outrun the collisions of hard spheres 5 Å across. Where the two bind by over about 90 kJ/mol, most of the precursor can be held as their complex, and reacts more slowly than this. It's the forward rate alone, in the high-pressure limit, so a small molecule at a reactor's pressure can be far slower, and a surface far faster. The rates aren't checked against measurements, and an error of 10 kJ/mol changes one 8-fold at 300 °C. The methods share their entropies, whose error can be tenfold too, and isn't in the spread.", "200 °C": {"log10_of_the_rate_per_s": {"ωB97M-V": -6.2, "PBE0-D3(BJ)": -5.7, "r²SCAN-D4": -5.9, "ωB97M(2)": -6.4, "CCSD(T)": -6.4}, "spread_across_methods_in_powers_of_ten": 0.7, "in_ωB97M-V": {"set_by": "the saddle", "ΔH_kJ_per_mol": 71, "log10_of_the_prefactor_of_exp(−ΔH/RT)_per_s": 1.6}}, "300 °C": {"log10_of_the_rate_per_s": {"ωB97M-V": -4.7, "PBE0-D3(BJ)": -4.4, "r²SCAN-D4": -4.5, "ωB97M(2)": -4.9, "CCSD(T)": -4.9}, "spread_across_methods_in_powers_of_ten": 0.6, "in_ωB97M-V": {"set_by": "the saddle", "ΔH_kJ_per_mol": 72, "log10_of_the_prefactor_of_exp(−ΔH/RT)_per_s": 1.8}}, "400 °C": {"log10_of_the_rate_per_s": {"ωB97M-V": -3.7, "PBE0-D3(BJ)": -3.4, "r²SCAN-D4": -3.5, "ωB97M(2)": -3.8, "CCSD(T)": -3.8}, "spread_across_methods_in_powers_of_ten": 0.5, "in_ωB97M-V": {"set_by": "the saddle", "ΔH_kJ_per_mol": 72, "log10_of_the_prefactor_of_exp(−ΔH/RT)_per_s": 1.9}}}, "species": [{"species": "B(NEtMe)3", "name": "tris(ethylmethylamino)borane", "formula": "C9H24BN3", "spin": "singlet", "starts_relaxed": {"by the learned potential": 48, "by DFT, until clearly higher": 2}, "in_PBE0-D3(BJ)": {"bonds_to_the_centre": [{"ligand": "NEtMe", "count": 3, "distances_Å": {"B–N": 1.437}, "bond_order": 1.12, "relaxed_force_constant_N_per_m": 522, "ligand's_intrinsic_charge_e": -0.12}], "angles_degrees": {"N–B–N": [120]}, "centre's_charge_e": {"intrinsic": 0.35, "Bader": 2.24}, "dipole_moment_D": 0.03, "highest_filled_level_eV": -5.83, "orbital_gap_eV": 5.58, "zero_point_energy_kJ_per_mol": 891.3, "entropy_at_298_K_J_per_mol_K": 534, "strongest_harmonic_infrared_bands_[cm⁻¹,km/mol]": [[1318, 217], [1467, 324], [1534, 301], [2976, 210], [2991, 306]], "atoms_Å": "B 0.000 0.000 0.000; C -1.037 -3.088 1.459; C 0.193 -2.249 1.144; N 0.052 -1.436 -0.040; C -0.030 -2.179 -1.270; H -1.258 -3.803 0.664; H -1.912 -2.448 1.591; H -0.886 -3.656 2.379; H 1.065 -2.912 1.045; H 0.391 -1.589 1.989; H 0.814 -2.876 -1.352; H -0.949 -2.772 -1.365; H 0.014 -1.497 -2.118; C -3.258 1.019 -1.045; C -2.043 0.211 -1.478; N -0.795 0.717 -0.958; C -0.407 2.001 -1.480; H -3.213 2.048 -1.404; H -3.331 1.043 0.045; H -4.173 0.572 -1.440; H -2.008 0.177 -2.577; H -2.164 -0.815 -1.133; H -0.415 1.987 -2.578; H -1.063 2.822 -1.164; H 0.604 2.242 -1.155; C -0.001 1.857 3.048; C 0.323 1.962 1.565; N 0.767 0.719 0.979; C 2.045 0.257 1.454; H 0.873 1.577 3.638; H -0.778 1.108 3.217; H -0.361 2.816 3.429; H 1.085 2.742 1.418; H -0.571 2.289 1.034; H 2.038 -0.049 2.508; H 2.372 -0.597 0.863; H 2.800 1.048 1.352"}}, {"species": "H2S", "name": "hydrogen sulfide", "formula": "H2S", "smiles": "S", "spin": "singlet"}, {"species": "B(NEtMe)2(SH)", "name": "bis(ethylmethylamino)(sulfanyl)borane", "formula": "C6H17BN2S", "spin": "singlet", "starts_relaxed": {"by the learned potential": 44, "by DFT, until clearly higher": 3}, "in_PBE0-D3(BJ)": {"bonds_to_the_centre": [{"ligand": "NEtMe", "count": 2, "distances_Å": {"B–N": 1.42}, "bond_order": 1.19, "relaxed_force_constant_N_per_m": 559, "ligand's_intrinsic_charge_e": -0.07}, {"ligand": "SH", "count": 1, "distances_Å": {"B–S": 1.854}, "bond_order": 1.11, "relaxed_force_constant_N_per_m": 257, "ligand's_intrinsic_charge_e": -0.07}], "angles_degrees": {"N–B–N": [123], "N–B–S": [116, 121]}, "centre's_charge_e": {"intrinsic": 0.21, "Bader": 2.1}, "dipole_moment_D": 2.08, "highest_filled_level_eV": -6.06, "orbital_gap_eV": 5.81, "zero_point_energy_kJ_per_mol": 624.9, "entropy_at_298_K_J_per_mol_K": 473, "strongest_harmonic_infrared_bands_[cm⁻¹,km/mol]": [[1111, 100], [1261, 118], [1550, 315], [3000, 137], [3126, 99]], "atoms_Å": "B 0.000 0.000 0.000; C 2.785 2.021 -0.013; C 1.295 2.158 0.254; N 0.675 0.963 0.797; C 0.934 0.770 2.204; H 2.973 1.248 -0.760; H 3.193 2.962 -0.387; H 3.338 1.758 0.891; H 0.784 2.421 -0.673; H 1.120 2.983 0.955; H 0.386 1.486 2.829; H 0.659 -0.237 2.509; H 1.999 0.895 2.420; C -2.591 -2.211 -0.853; C -1.268 -2.187 -0.101; N -0.952 -0.917 0.521; C -1.740 -0.635 1.697; H -2.757 -3.194 -1.298; H -3.437 -2.001 -0.197; H -2.602 -1.469 -1.654; H -0.456 -2.448 -0.780; H -1.283 -2.961 0.677; H -1.596 0.396 2.013; H -2.806 -0.765 1.491; H -1.485 -1.294 2.537; S 0.467 -0.028 -1.794; H -0.638 -0.623 -2.263"}}, {"species": "HNEtMe", "name": "ethylmethylamine", "formula": "C3H9N", "smiles": "CCNC", "spin": "singlet"}], "run_times": ["search over shapes, conformers and spins, with the learned potential OrbMol-v2, 4 runs (3 to 37 atoms): 16 to 288 s each on 4 vCPUs (AMD EPYC).", "PBE0-D3(BJ) relaxations and vibrations, in the DFT code (37 atoms): 252 s on 16 vCPUs (AMD EPYC).", "single points in four functionals, with PBE0's charges and bond orders, in the DFT code, 2 runs (37 to 40 atoms): 185 to 300 s each on 16 vCPUs (AMD EPYC).", "PBE0-D3(BJ) relaxations and vibrations, in the DFT code, 2 runs (3 to 13 atoms): 8 to 25 s each on 4 vCPUs (AMD EPYC).", "single points in four functionals, with PBE0's charges and bond orders, in the DFT code, 2 runs (3 to 13 atoms): 10 to 39 s each on 4 vCPUs (AMD EPYC).", "PBE0-D3(BJ) relaxations and vibrations, in the DFT code (27 atoms): 239 s on 8 vCPUs (AMD EPYC).", "single points in four functionals, with PBE0's charges and bond orders, in the DFT code (27 atoms): 199 s on 8 vCPUs (AMD EPYC).", "CCSD(T) in a triple-zeta basis, and MP2 in a quadruple-zeta one, in the DFT code, 3 runs (27 to 40 atoms): 31 to 90 s each on one H200.", "CCSD(T) in a triple-zeta basis, and MP2 in a quadruple-zeta one, in the DFT code (3 atoms): 7 s on 4 vCPUs (AMD EPYC).", "CCSD(T) in a triple-zeta basis, and MP2 in a quadruple-zeta one, in the DFT code (13 atoms): 26 s on 8 vCPUs (AMD EPYC).", "search for the saddle point, with the learned potential OrbMol-v2 (40 atoms): 1,944 s on 4 vCPUs (AMD EPYC).", "PBE0-D3(BJ) saddle search and vibrations, in the DFT code (40 atoms): 257 s on 16 vCPUs (AMD EPYC)."]}